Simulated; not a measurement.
{"formula": "MgSb2S4", "space_group": "C2/m", "property": "Mössbauer parameters", "of": {"nucleus": "121Sb"}, "method": {"name": "r²SCAN+rVV10", "program": "dft", "known_error": "In our tests its isomer shifts missed 16 measured ones by 0.5 mm/s on average, and its quadrupole couplings missed 83 measured ones of various elements, three of them Sb's, by 10% in the median."}, "notes": ["The parameters are for atoms at rest. Velocities are for the γ ray of 37.13 keV. The coupling is eQVzz, for the ground level's tabulated quadrupole moment Q of −543 mb (Stone, IAEA, INDC(NDS)-0833, 2021).", "The isomer shift is against InSb, from the density at the nucleus by a straight line that is fitted to the measured shifts of 16 sites. In our tests that line put InSb itself at +0.47 mm/s, and not at zero. How well it ranks similar crystals hasn't been tested.", "Spin–orbit coupling is left out, which can move the gradients at and beside Sb. In our tests it moved some heavy elements' by next to nothing, and Bi's in Bi₂Se₃ by over half.", "The remaining notes are on the crystal's structure and ground state.", "The gap in r²SCAN+rVV10 is typically 20 to 30% too narrow, by our tests."], "structure": {"cell": {"a": 12.53, "b": 3.787, "c": 8.035, "beta": 108.56}, "sites": [["Mg", "2a", 0, 0, 0], ["Sb", "4i", 0.2471, 0, 0.7596], ["S", "4i", 0.1374, 0, 0.3163], ["S", "4i", 0.377, 0, 0.0636]], "relaxed_in": "r²SCAN+rVV10", "starting_structure": "a guess, made by putting other elements into another crystal's structure, and relaxing or resizing it with learned potentials"}, "values": {"sites": {"Sb": {"isomer_shift_mm_per_s": -5.86, "quadrupole_coupling_mm_per_s": 10.14, "Vzz_1e21_V_per_m2": -23.1, "asymmetry": 0.11, "Vzz_axis": "at 33° to its shortest bond (to S)"}}}, "ground_state": {"method": "r²SCAN+rVV10", "program": "dft", "energy_above_hull_meV_per_atom": 9, "magnetic_order": "none"}, "notes_on_the_results": {"notes": ["By Löwdin's projections, Sb's valence shell holds 1.86 s and 2.37 p electrons, of which the p orbital along the axis of Vzz holds 0.92 electrons, and the two across it 0.73 each on average. These counts move charge from anions to cations, so they compare only between sites with like neighbours, and to about 0.03 electron. In our tests an imbalance of under 0.2 electron followed the gradient poorly. In a few test crystals an s electron was worth about −19 mm/s of shift, and a p electron +1."]}, "run_times": {"this_property": ["r²SCAN+rVV10 single point with electric field gradients (7 atoms, 225 k-points): 13 s on 4 vCPUs (AMD EPYC).", "r²SCAN+rVV10 single point (7 atoms, 225 k-points): 16 s on 4 vCPUs (AMD EPYC).", "Together these used 1.9 vCPU-minutes."]}}